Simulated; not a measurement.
{"formula": "C9H18Cl4N3O2P3", "space_group": "P-1", "property": "orbital make-up of the electronic states", "method": {"name": "r²SCAN+rVV10, with Löwdin's projections of the states", "program": "our DFT code", "known_error": "In our tests on 61 crystals, our DFT code and VASP agreed within 0.05 eV on a centre and 1 point on a share nine times in ten, but another choice of orbitals often changes a share by 10 to 60% of itself, and typically moves a centre by 0.1 eV, or by 0.3 for an early metal's d and 0.7 for a metal's p."}, "notes": ["Our DFT code projects the states on free atoms' orbitals, made orthogonal by Löwdin's method, and our own script averages over energy, so counts and shares are approximate.", "A shell's centre is the mean energy of the middle 80% of its filled states, over all its element's atoms, and its marks are the means around their 10% and 90% points. Its count includes its share of the bonds, so a formally empty shell has one too.", "What a shell has below the lowest energy that is counted, as in the 2s bands of N, O and F, is left out, so its count can be short.", "Energies are from the valence-band top, and states are counted down to −12 eV. A shell may have gaps between its marks, so its centre is a mean and needn't be a level. Weight in a distant band can pull a mark far out, and the centre too.", "The shares of the highest filled and the lowest empty state are means over any states that are degenerate with them. Those within 0.3 eV can differ, since a flatter band nearby can outweigh that state.", "The remaining notes are on the crystal's structure and ground state.", "In a crystal of molecules, the gap in r²SCAN+rVV10 was typically 35 to 45% narrower than by G₀W₀ in our tests."], "caution": "Some of these results are doubtful; see the notes after them.", "structure": {"cell": {"a": 8.123, "b": 8.941, "c": 12.673, "alpha": 83.34, "beta": 84.74, "gamma": 71.04}, "sites": [["C", "2i", 0.0796, 0.0998, 0.2235], ["C", "2i", 0.0892, 0.0512, 0.1101], ["C", "2i", 0.1084, 0.8084, 0.7425], ["C", "2i", 0.151, 0.3614, 0.1552], ["C", "2i", 0.1638, 0.9554, 0.3009], ["C", "2i", 0.188, 0.2116, 0.2322], ["C", "2i", 0.2674, 0.5828, 0.0731], ["C", "2i", 0.274, 0.9771, 0.0637], ["C", "2i", 0.2996, 0.432, 0.1485], ["H", "2i", 0.02, 0.1557, 0.0585], ["H", "2i", 0.0162, 0.9676, 0.111], ["H", "2i", 0.0303, 0.4509, 0.1799], ["H", "2i", 0.1177, 0.7814, 0.6599], ["H", "2i", 0.1531, 0.6975, 0.7932], ["H", "2i", 0.1366, 0.9852, 0.3833], ["H", "2i", 0.1331, 0.3352, 0.0755], ["H", "2i", 0.1547, 0.6773, 0.1021], ["H", "2i", 0.1717, 0.2449, 0.3141], ["H", "2i", 0.2422, 0.5624, -0.0065], ["H", "2i", 0.2723, 0.9431, 0.9839], ["H", "2i", 0.3042, 0.9155, 0.2847], ["H", "2i", 0.3187, 0.4574, 0.2283], ["H", "2i", 0.3254, 0.1418, 0.2207], ["H", "2i", 0.3504, 0.0585, 0.0579], ["H", "2i", 0.3433, 0.8703, 0.1124], ["H", "2i", 0.3797, 0.6255, 0.0652], ["H", "2i", 0.4213, 0.3426, 0.1233], ["P", "2i", 0.022, 0.23, 0.6269], ["P", "2i", 0.2939, 0.2654, 0.7215], ["P", "2i", 0.3032, 0.9828, 0.6574], ["O", "2i", 0.1098, 0.8176, 0.2879], ["O", "2i", 0.2331, 0.8907, 0.7556], ["N", "2i", 0.1048, 0.3411, 0.6791], ["N", "2i", 0.1543, 0.0761, 0.5783], ["N", "2i", 0.4004, 0.0861, 0.7058], ["Cl", "2i", 0.1249, 0.6355, 0.4888], ["Cl", "2i", 0.2793, 0.2983, 0.8775], ["Cl", "2i", 0.4422, 0.4017, 0.662], ["Cl", "2i", 0.4789, 0.8154, 0.5774]], "relaxed_in": "r²SCAN+rVV10", "starting_structure": "a measured one from the Crystallography Open Database"}, "values": {"filled_shells": {"C 2p": {"electrons_per_atom": 3.1, "centre_eV": -3.27, "lower_mark_eV": -7.6, "upper_mark_eV": -0.7}, "H 1s": {"electrons_per_atom": 0.8, "centre_eV": -3.78, "lower_mark_eV": -9.6, "upper_mark_eV": -0.8}, "P 3p": {"electrons_per_atom": 1.5, "centre_eV": -5.74, "lower_mark_eV": -8.6, "upper_mark_eV": -2.4}, "O 2p": {"electrons_per_atom": 4.7, "centre_eV": -3.87, "lower_mark_eV": -9.0, "upper_mark_eV": -0.6}, "N 2p": {"electrons_per_atom": 4.3, "centre_eV": -2.44, "lower_mark_eV": -7.9, "upper_mark_eV": -0.1}, "Cl 3p": {"electrons_per_atom": 5.2, "centre_eV": -2.58, "lower_mark_eV": -5.6, "upper_mark_eV": -1.1}}, "shares_within_0.3_eV_of_the_valence_band_top_percent": {"N 2p": 56, "O 2p": 14, "C 2p": 11, "Cl 3p": 11, "H 1s": 4, "P 3p": 2, "the rest": 3}, "shares_within_0.3_eV_of_the_conduction_band_bottom_percent": {"Cl 3p": 36, "P 3p": 18, "N 2p": 2, "O 2p": 1, "C 2p": 1, "H 1s": 1, "the rest": 41}, "shares_of_the_highest_filled_state_percent": {"N 2p": 63, "O 2p": 11, "C 2p": 9, "Cl 3p": 8, "H 1s": 3, "P 3p": 2, "the rest": 3}, "shares_of_the_lowest_empty_state_percent": {"Cl 3p": 35, "P 3p": 19, "O 2p": 2, "N 2p": 1, "H 1s": 1, "C 2p": 1, "the rest": 41}}, "ground_state": {"method": "r²SCAN+rVV10", "program": "our DFT code", "energy_above_hull_meV_per_atom": 165, "magnetic_order": "none"}, "notes_on_the_results": {"notes": ["The rest of the states lies in shells that aren't named, such as most elements' outer s, or in no orbital, as between the atoms. At the conduction-band bottom it is so large that the named shells are a poor description."]}, "run_times": {"this_property": ["Our DFT code, r²SCAN+rVV10 single point with density of states (78 atoms, 36 k-points, 280-point k-mesh for the density of states): 7.1 min on 16 vCPUs (Intel Xeon)."]}}